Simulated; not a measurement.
{"formula": "CuAu5Zn4", "space_group": "P4/mmm", "property": "relaxed structure and formation energy", "method": {"name": "r²SCAN", "program": "dft", "known_error": "On alloys and other crystals with few anions or none in our tests, it missed measured formation enthalpies by 0.05 eV per atom and volumes by 1.5% on average. Its competing phases and elements may have used any of our builds. Put on one zero, their energies agreed within 0.13 meV per atom in nine of ten, but about one magnetic run in fifty ended in another state."}, "notes": ["A learned potential took the relaxation's first steps, and DFT finished it. No distortion of lower symmetry was looked for, except any that an order of spins or orbitals brings, so the crystal may be unstable against one.", "The values with spin–orbit coupling rest on a further run, with no atom moved. All the others leave it out.", "The hull is built from a list of measured and predicted phases of these elements, in the same method. Most of those were relaxed by a learned potential and then loosely by DFT, which in a few left the potential's cell as it was.", "In our tests the cohesive energies of 22 transition metals missed by 0.4 eV per atom on average, and a compound carries its elements' errors in proportion.", "The states at the Fermi level are averaged over about 0.1 eV.", "A label such as Au1 counts that element's sites, in the structure's order.", "The formation energy is relative to fcc Cu, fcc Au and hcp Zn.", "Our list of phases has no other structure of this formula, so none was compared."], "structure": {"cell": {"a": 3.166, "c": 15.335}, "sites": [["Cu", "1a", 0, 0, 0], ["Au", "1d", 0.5, 0.5, 0.5], ["Au", "2h", 0.5, 0.5, 0.0967], ["Au", "2h", 0.5, 0.5, 0.2972], ["Zn", "2g", 0, 0, 0.1942], ["Zn", "2g", 0, 0, 0.3986]], "relaxed_in": "r²SCAN", "before_relaxation": {"source": "a calculated one from the Alexandria database", "space_group": "P4/mmm", "cell": {"a": 3.198, "c": 15.698}, "sites": [["Cu", "1a", 0, 0, 0], ["Au", "1d", 0.5, 0.5, 0.5], ["Au", "2h", 0.5, 0.5, 0.0967], ["Au", "2h", 0.5, 0.5, 0.2971], ["Zn", "2g", 0, 0, 0.194], ["Zn", "2g", 0, 0, 0.3988]]}}, "values": {"formation_energy_eV_per_atom": -0.191, "energy_above_hull_meV_per_atom": 9, "cohesive_energy_eV_per_atom": 2.88, "band_gap_eV": 0.0, "states_at_fermi_level_per_eV_per_atom": 0.25, "unenhanced_sommerfeld_coefficient_mJ_per_K2_per_mol_of_atoms": 0.59, "density_g_per_cm3": 14.15, "volume_Å3_per_atom": 15.37, "magnetic_order": "none", "formation_energy_with_spin_orbit_eV_per_atom": -0.199, "band_gap_with_spin_orbit_eV": 0.0, "states_at_fermi_level_with_spin_orbit_per_eV_per_atom": 0.25, "dimensions_of_bonding": 3, "is_polar": false, "nearest_neighbours_Å": {"Au–Zn": 2.69, "Cu–Au": 2.69}, "neighbours": {"Cu": "8 Au at 2.69 Å, 2 Zn at 2.98 Å and 4 Cu at 3.17 Å", "Au1": "8 Zn at 2.73 Å and 6 Au (2 at 3.11 and 4 at 3.17 Å)", "Au2": "4 Cu at 2.69 Å, 4 Zn at 2.69 Å and 6 Au (1 at 2.96, 1 at 3.07 and 4 at 3.17 Å)", "Au3": "8 Zn (4 at 2.73 and 4 at 2.74 Å) and 6 Au (1 at 3.07, 1 at 3.11 and 4 at 3.17 Å)", "Zn1": "8 Au (4 at 2.69 and 4 at 2.74 Å), 1 Cu at 2.98 Å and 5 Zn (1 at 3.13 and 4 at 3.17 Å)", "Zn2": "8 Au at 2.73 Å and 6 Zn (1 at 3.11, 1 at 3.13 and 4 at 3.17 Å)"}, "lowest_mixture_of_other_formulas": [{"formula": "AuZn", "space_group": "P2_13", "share_of_atoms": 0.6, "formation_energy_eV_per_atom": -0.232, "structure_is_by_analogy": true}, {"formula": "CuAu2Zn", "space_group": "Fm-3m", "share_of_atoms": 0.4, "formation_energy_eV_per_atom": -0.153, "structure_is_from": "the Materials Project"}], "energy_above_that_mixture_meV_per_atom": 9}, "notes_on_the_results": {"notes": ["The AuZn in the mixture lies 10 meV per atom below a measured form, which is in space group Pm-3m (COD 1510322).", "The relaxed crystal is itself among the listed phases, one from Alexandria.", "No lower state came from starting with parallel spins."]}, "run_times": {"relaxation_and_ground_state": ["The learned potential PET-MAD, first guess at the structure, which DFT may not use (10 atoms): 8 s on 4 vCPUs (AMD EPYC).", "r²SCAN single point, 5 runs (10 atoms): from 9 s (256 k-points, light settings) to 18 s (576 k-points) on 4 vCPUs (AMD EPYC), summing to 68 s.", "r²SCAN relaxation, 2 runs (10 atoms): 7 s (288 k-points, 7 steps) and 17 s (576 k-points, 8 steps) on 16 vCPUs (AMD EPYC).", "r²SCAN single point with band energies (10 atoms, 324 k-points, bands at 162 k-points): 12 s on 16 vCPUs (AMD EPYC).", "r²SCAN single point with density of states (10 atoms, 162 k-points, 1,296-point k-mesh for the density of states): 20 s on 4 vCPUs (AMD EPYC).", "r²SCAN+SOC single point with density of states (10 atoms, 162 k-points, 1,296-point k-mesh for the density of states): 27 s on 16 vCPUs (AMD EPYC).", "Together these used 23 vCPU-minutes."]}}